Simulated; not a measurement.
{"formula": "AgZn4Al5", "space_group": "C2/m", "property": "plasma frequency and Fermi velocity", "method": {"name": "r²SCAN", "program": "The DFT code and BoltzTraP2 26.3.1", "known_error": "In our tests on 28 metals, its plasma frequencies missed the measured ones by 13% in the median and were mostly too high, most of all in the magnets Fe and FeSn, at 1.7 and 2.6 times the measured."}, "notes": ["BoltzTraP2 interpolated the bands from 8141 irreducible k-points. The sums over the Fermi surface are at 300 K, without spin–orbit coupling. The plasma frequency is Drude's, unscreened. All electrons are taken to have one mean free path λ, which isn't calculated. Correlations that make electrons heavier are left out."], "structure": {"cell": {"a": 8.839, "b": 3.974, "c": 8.886, "beta": 90.31}, "sites": [["Ag", "2a", 0, 0, 0], ["Zn", "4i", 0.1992, 0, 0.5988], ["Zn", "4i", 0.4013, 0, 0.2054], ["Al", "2d", 0, 0.5, 0.5], ["Al", "4i", 0.1031, 0, 0.3019], ["Al", "4i", 0.2969, 0, 0.8975]], "relaxed_in": "r²SCAN", "starting_structure": "a calculated one from the Alexandria database"}, "values": {"plasma_frequency_eV": 9.81, "rms_fermi_velocity_1e5_m_per_s": 14.0, "resistivity_times_mean_free_path_1e-16_ohm_m2": 7.41, "lowest_plasma_frequency_eV": 9.21, "highest_plasma_frequency_eV": 10.41, "resistivity_times_mean_free_path_along_best_axis_1e-16_ohm_m2": 6.66, "resistivity_times_mean_free_path_along_worst_axis_1e-16_ohm_m2": 8.2}, "ground_state": {"method": "r²SCAN", "program": "dft", "energy_above_hull_meV_per_atom": 63, "magnetic_order": "none"}, "notes_on_the_results": {"notes": ["The plasma frequency is 10.41 eV along b, 9.78 at 11° from [101] and 9.21 at 11° from [10−1], with a root mean square of 9.81. On their own k-mesh, these sums have 0.30 states per eV and atom at the Fermi level.", "The resistivity times λ is 6.66 × 10⁻¹⁶ Ω m² along b, 7.52 at 7° from [101] and 8.20 at 7° from [10−1], with a harmonic mean of 7.41."]}, "run_times": {"this_property": ["r²SCAN single point with band energies, 18 runs (10 atoms, 320 k-points): from 9 s (bands at 163 k-points) to 20 s (bands at 1,018 k-points) on 16 vCPUs (AMD EPYC), summing to 4.6 min.", "BoltzTraP2, band interpolation and Boltzmann transport, 4 runs (10 atoms, 8 bands): from 11 s (163 irreducible k-points) to 54 s (2,783 irreducible k-points) on 4 vCPUs (AMD EPYC), summing to 92 s.", "BoltzTraP2, band interpolation and Boltzmann transport (10 atoms, 8 bands, 8,141 irreducible k-points): 2.7 min on 32 vCPUs (Intel Xeon).", "Together these used 2.8 vCPU-hours."]}}